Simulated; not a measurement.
{"formula": "SrLa5In6", "space_group": "Immm", "property": "plasma frequency and Fermi velocity", "method": {"name": "r²SCAN", "program": "The DFT code and BoltzTraP2 26.3.1", "known_error": "In our tests on 28 metals, its plasma frequencies missed the measured ones by 13% in the median and were mostly too high, most of all in the magnets Fe and FeSn, at 1.7 and 2.6 times the measured."}, "notes": ["BoltzTraP2 interpolated the bands from 1734 irreducible k-points. The sums over the Fermi surface are at 300 K, without spin–orbit coupling. The plasma frequency is Drude's, unscreened. All electrons are taken to have one mean free path λ, which isn't calculated. Correlations that make electrons heavier are left out."], "values": {"plasma_frequency_eV": 3.03, "rms_fermi_velocity_1e5_m_per_s": 4.43, "resistivity_times_mean_free_path_1e-16_ohm_m2": 27.0, "lowest_plasma_frequency_eV": 2.91, "highest_plasma_frequency_eV": 3.12, "resistivity_times_mean_free_path_along_best_axis_1e-16_ohm_m2": 25.0, "resistivity_times_mean_free_path_along_worst_axis_1e-16_ohm_m2": 28.6}, "structure": {"cell": {"a": 5.615, "b": 7.919, "c": 16.922}, "sites": [["Sr", "2a", 0, 0, 0], ["La", "2d", 0.5, 0, 0.5], ["La", "4i", 0, 0, 0.3289], ["La", "4j", 0.5, 0, 0.1593], ["In", "4h", 0, 0.2392, 0.5], ["In", "8l", 0, 0.2552, 0.1677]], "relaxed_in": "r²SCAN", "starting_structure": "a calculated one from the Alexandria database"}, "ground_state": {"method": "r²SCAN", "program": "dft", "energy_above_hull_meV_per_atom": 27, "magnetic_order": "none"}, "notes_on_the_results": {"notes": ["The plasma frequency is 3.12 eV along b, 3.06 along c and 2.91 along a, with a root mean square of 3.03. On their own k-mesh, these sums have 0.56 states per eV and atom at the Fermi level.", "The resistivity times λ is 25.0 × 10⁻¹⁶ Ω m² along c, 27.7 along b and 28.6 along a, with a harmonic mean of 27.0."]}, "run_times": {"this_property": ["r²SCAN single point with band energies, 9 runs (12 atoms, 135 k-points): from 14 s (bands at 42 k-points) to 1.8 min (bands at 1,734 k-points) on 16 vCPUs (AMD EPYC), summing to 5.7 min.", "BoltzTraP2, band interpolation and Boltzmann transport, 5 runs (12 atoms): from 3 s (8 bands, 42 irreducible k-points) to 20 s (9 bands, 1,734 irreducible k-points) on 4 vCPUs (AMD EPYC), summing to 37 s.", "Together these used 94 vCPU-minutes."]}}